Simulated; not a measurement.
{"formula": "NaCuF4", "space_group": "P2_1/c", "property": "band gap", "method": {"name": "HSE06, without phonons or spin–orbit coupling, but for the values that name the coupling", "program": "dft", "known_error": "In our one test on a compound with trivalent Cu, Ag or Au, the mixed-valent AgO, HSE06's gap was a few tenths of an eV narrower than the measured one, though it often overstates other metals' gaps between d levels."}, "notes": ["If this gap lies between the filled and the empty d levels of Cu, HSE06 may overstate it, since in pyrite it sets such levels over 1 eV farther apart than GW does (Zhang and Jiang, 2021, Front. Chem. 9, 747972).", "HSE06's band edges were sought on its k-mesh, at points where the ground state's bands lie at or near their edges, and where its own levels pointed to a narrower gap. So a place that symmetry doesn't fix is usually taken from those bands, and is only rough.", "Coordinates of k are in the reciprocal axes of the conventional cell."], "caution": "The crystal's structure or ground state is in some doubt; see the notes after the results.", "values": {"band_gap_eV": 3.72, "gap_type": "indirect", "valence_top_at": "Γ", "conduction_bottom_at": "near k = (0.3, 0, 0.4)", "least_direct_gap_eV": 3.79, "least_direct_gap_at": "Γ", "band_gap_with_spin_orbit_eV": 3.71}, "structure": {"cell": {"a": 5.12, "b": 5.195, "c": 5.674, "beta": 104.1}, "sites": [["Na", "2a", 0, 0, 0], ["Cu", "2d", 0.5, 0, 0.5], ["F", "4e", 0.1909, 0.1547, 0.3843], ["F", "4e", 0.3639, 0.7254, 0.3293]], "relaxed_in": "r²SCAN", "starting_structure": "a calculated one from the Alexandria database"}, "ground_state": {"method": "r²SCAN", "program": "dft", "energy_above_hull_meV_per_atom": 38, "band_gap_eV": 1.51, "magnetic_order": "none"}, "notes_on_the_results": {"notes": ["The gap with spin–orbit coupling is HSE06's, less the 0.01 eV that the coupling takes from the gap in r²SCAN on this structure.", "In hindsight, the test on AgO probably shows no error of HSE06's.", "The remaining notes are on the crystal's structure and ground state.", "The crystal lies 38 meV per atom above another structure of this formula, one from our own calculations in space group Cmc2_1."]}, "run_times": {"this_property": ["HSE06 single point with band energies (12 atoms, 60 k-points, bands at 9 k-points): 11 s on 16 vCPUs (AMD EPYC).", "r²SCAN+SOC single point with band energies (12 atoms, 60 k-points, with a search for the band edges over many further k-points): 6 s on 16 vCPUs (AMD EPYC).", "Together these used 4.5 vCPU-minutes.", "Of these, the runs added for a study of the band edges with spin–orbit coupling (methods run: r²SCAN+SOC) used 96 vCPU-seconds.", "A calculation may also rest on runs that weren't added for it."]}}